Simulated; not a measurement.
{"formula": "C4H6CdClN3O3S", "space_group": "P-1", "property": "band gap", "method": {"name": "HSE06, without phonons or spin–orbit coupling, but for the values that name the coupling", "program": "dft"}, "notes": ["Coordinates of k are in the reciprocal axes of the conventional cell."], "values": {"band_gap_eV": 6.28, "gap_type": "indirect, but nearly direct", "valence_top_at": "Γ", "conduction_bottom_at": "zone-boundary point k = (0, 0, 0.5)", "least_direct_gap_eV": 6.3, "least_direct_gap_at": "zone-boundary point k = (0, 0, 0.5)", "band_gap_with_spin_orbit_eV": 6.27}, "structure": {"cell": {"a": 6.118, "b": 7.914, "c": 8.504, "alpha": 94.52, "beta": 102.26, "gamma": 91.86}, "sites": [["Cd", "1a", 0, 0, 0], ["Cd", "1c", 0, 0.5, 0], ["C", "2i", 0.1672, 0.3068, 0.4414], ["C", "2i", 0.2013, 0.1874, 0.5744], ["C", "2i", 0.445, 0.9193, 0.268], ["C", "2i", 0.4558, 0.6468, 0.259], ["O", "2i", 0.1215, 0.8864, 0.7741], ["O", "2i", 0.1366, 0.5764, 0.7774], ["O", "2i", 0.2643, 0.7215, 0.5695], ["N", "2i", 0.2591, 0.8557, 0.1721], ["N", "2i", 0.2659, 0.6829, 0.1667], ["N", "2i", 0.428, 0.2078, 0.6741], ["H", "2i", 0.0836, 0.21, 0.653], ["H", "2i", 0.1791, 0.0553, 0.5246], ["H", "2i", 0.1885, 0.4397, 0.4892], ["H", "2i", 0.28, 0.2844, 0.3589], ["H", "2i", 0.4959, 0.0521, 0.2953], ["H", "2i", 0.4856, 0.4789, 0.724], ["S", "2i", 0.1105, 0.7219, 0.6792], ["Cl", "2i", 0.2836, 0.2585, 0.0346]], "relaxed_in": "r²SCAN+rVV10", "starting_structure": "a measured one from the Crystallography Open Database"}, "ground_state": {"method": "r²SCAN+rVV10", "program": "dft", "energy_above_hull_meV_per_atom": 205, "band_gap_eV": 5.15, "magnetic_order": "none"}, "notes_on_the_results": {"notes": ["The gap with spin–orbit coupling is HSE06's, less the 0.01 eV that the coupling takes from the gap in r²SCAN on this structure."], "on_the_method": {"known_error": "In our tests on 19 crystals other than halides to which it gave over 6 eV, HSE06 missed the measured gap, mostly an edge of absorption, by 0.65 eV on average, and was usually too narrow."}}, "run_times": {"this_property": ["HSE06 single point with band energies (38 atoms, 18 k-points, bands at 6 k-points): 24 s on 16 vCPUs (AMD EPYC).", "r²SCAN single point, 2 runs (38 atoms): 7 s (24 k-points) and 17 s (96 k-points) on 16 vCPUs (AMD EPYC).", "r²SCAN single point with band energies, 2 runs (38 atoms, 24 k-points): 13 s (bands at 44 k-points) and 29 s (bands at 106 k-points) on 16 vCPUs (AMD EPYC).", "r²SCAN+SOC single point with band energies (38 atoms, 24 k-points, with a search for the band edges over many further k-points): 26 s on 16 vCPUs (AMD EPYC).", "Together these used 31 vCPU-minutes.", "Of these, the runs added for a study of the band edges with spin–orbit coupling (methods run: r²SCAN, r²SCAN+SOC) used 25 vCPU-minutes.", "A calculation may also rest on runs that weren't added for it."]}}